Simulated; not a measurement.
{"formula": "LiMn2(PO4)2", "space_group": "P2_1", "property": "effective masses", "method": {"name": "r²SCAN+U without spin–orbit coupling or phonons, as the bare bands' conductivity masses, averaged over each edge's carriers at 300 K", "program": "The DFT code and BoltzTraP2 26.3.1"}, "notes": ["A carrier's mass is the harmonic mean over directions.", "The distance to the next band is the least at one k-point, among the states within 0.1 eV of the edge.", "The moments are held in their order, which a real crystal may have lost at 300 K. Another order, even of nearly the same energy, can halve or double a heavy mass.", "Values are capped at 50 mₑ. A heavier mass is only rough, and the interpolation's noise can make it far too light.", "These masses can depend strongly on the U, and with the same U two codes differed by a quarter in one of our tests. Real carriers in such a crystal may hop as small polarons, which are left out.", "The remaining notes are on the crystal's structure and ground state.", "In our tests on oxides, the gap in r²SCAN with a U missed measured ones by 0.5 eV on average, and was about as often too wide as too narrow.", "r²SCAN+U can choose the wrong magnetic order, or give one to a crystal that really has none."], "caution": "Some of these results are doubtful; see the notes after them.", "values": {"electron_mass_mₑ": 3.6, "electron_masses_by_direction_mₑ": {"along c": 1.2, "along b": 27, "along a": "over 50"}, "electron_density_of_states_mass_mₑ": 8.8, "effective_density_of_conduction_states_at_300_K_per_cm3": 6.6e+20, "distance_to_the_next_conduction_band_of_its_spin_eV": 0.0, "hole_mass_mₑ": 3.9, "hole_masses_by_direction_mₑ": {"along c": 1.3, "along b": "over 50", "along a": "over 50"}, "hole_density_of_states_mass_mₑ": 10, "effective_density_of_valence_states_at_300_K_per_cm3": 8.3e+20, "distance_to_the_next_valence_band_of_its_spin_eV": 0.0}, "structure": {"cell": {"a": 4.821, "b": 10.015, "c": 6.053, "beta": 90.38}, "sites": [["Li", "2a", 0.2466, 0, 0.2123], ["Mn", "2a", 0.211, 0.7101, 0.0045], ["Mn", "2a", 0.3084, 0.2761, 0.4955], ["P", "2a", 0.1621, 0.5892, 0.502], ["P", "2a", 0.3284, 0.3948, 0.9958], ["O", "2a", 0.0148, 0.388, 0.9818], ["O", "2a", 0.0118, 0.6461, 0.7083], ["O", "2a", 0.0257, 0.6642, 0.3092], ["O", "2a", 0.0968, 0.4383, 0.4936], ["O", "2a", 0.4399, 0.537, 1.0007], ["O", "2a", 0.4498, 0.3117, 0.191], ["O", "2a", 0.474, 0.3269, 0.7915], ["O", "2a", 0.4781, 0.6099, 0.5147]], "relaxed_in": "r²SCAN+U (U = 1.7 eV on Mn)", "starting_structure": "a calculated one from the Materials Project"}, "ground_state": {"method": "r²SCAN+U", "program": "dft", "energy_above_hull_meV_per_atom": 15, "magnetic_order": "antiferromagnetic"}, "notes_on_the_results": {"notes": ["Electrons: 1.24 mₑ along c, 27.4 along b and 2400 along a, with a harmonic mean of 3.56. Their density-of-states mass, with all bands and valleys, is 8.84 mₑ. At the edge's own wavevector, the next band of its spin lies 0.01 eV higher. Among the states within 0.1 eV of the edge, that vertical distance falls to zero.", "Holes: 1.33 mₑ along c, 58 along b and 350 along a, with a harmonic mean of 3.90. Their density-of-states mass, with all bands and valleys, is 10.3 mₑ. At the edge's own wavevector, the next band of its spin lies 0.02 eV lower. Among the states within 0.1 eV of the edge, that vertical distance falls to zero.", "The gap of these bands, 0.17 eV, is well under HSE06's, 0.88, but HSE06 can overstate the gaps of such compounds, so either may be the nearer.", "The real crystal may be a metal, without these band edges.", "The magnetic cell is twice as large as the crystal's primitive cell. That folds the bands, so the next band can be the same one, brought from another wavevector."], "on_the_method": {"known_error": "We have no test on magnets or on bands as narrow as its electrons' and holes', whose masses depend strongly on the functional and the U, and whose real carriers often hop as small polarons."}}, "run_times": {"this_property": ["r²SCAN+U single point with band energies, 6 runs (52 atoms, 144 k-points, spin-polarised): from 92 s (bands at 2 k-points) to 13 min (bands at 320 k-points) on 16 vCPUs, summing to 40 min.", "BoltzTraP2, band interpolation and Boltzmann transport (52 atoms, 8 bands, 463 irreducible k-points): 3 s on 4 vCPUs (AMD EPYC).", "Together these used 11 vCPU-hours."]}}